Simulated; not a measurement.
{"formula": "Ti2PtN", "space_group": "Cmcm", "property": "optical response and colour of a metal", "method": {"name": "r²SCAN", "program": "dft", "known_error": "In our tests on 21 metals, its reflectance near 633 nm missed the measured one by 4 percentage points in the median, but by 19 to 28 in copper, TiN and AuAl₂, and in an earlier test by 38 in VN."}, "notes": ["The spectrum is that of independent particles, without local fields or spin–orbit coupling. The free electrons' damping isn't calculated, but taken as 0.1 eV. The transitions between bands are smeared by 0.1 eV, and their lifetimes, which would smooth peaks and dips, are left out.", "A reflectance is a flat surface's at normal incidence, and the colour is that of its mirror reflection in daylight. They and ε are means over polarisations. The film is free-standing and has that mean ε, and the sunlight is AM1.5G. The sphere is far smaller than the wavelength, and a value for a range is a mean over photon energy.", "The lowest plasmon is taken as the first energy at which ε₁ rises through zero with an ε₂ under 2, or under 5 if that zero is sharp. The strongest peak of energy loss can lie far higher. Over 8 eV ε₁ often grazes zero, so the plasmon can be many eV wide, and another zero could have counted. Its energy hasn't been tested against measurement."], "structure": {"cell": {"a": 2.904, "b": 16.254, "c": 4.282}, "sites": [["Ti", "4c", 0, 0.1089, 0.25], ["Ti", "4c", 0, 0.2874, 0.25], ["Pt", "4c", 0, 0.4498, 0.25], ["N", "4c", 0, 0.6998, 0.25]], "relaxed_in": "r²SCAN", "starting_structure": "a calculated one from the Alexandria database"}, "values": {"unscreened_plasma_energy_of_free_electrons_eV": 3.67, "least_unscreened_plasma_energy_over_polarisations_eV": 2.52, "polarisation_of_plasmon_and_onset": "along a", "lowest_plasmon_eV": 12.94, "interband_onset_eV": null, "reflectance_percent": {"450 nm": 53, "550 nm": 56, "633 nm": 54, "650 nm": 55}, "permittivity_at_633_nm": {"ε1": 3.9, "ε2": 24}, "interband_ε2": {"0.5 eV": 46, "0.75 eV": 41, "1 eV": 33, "1.25 eV": 31, "1.5 eV": 35, "2 eV": 24, "3 eV": 19, "5 eV": 10}, "colour_CIELAB": {"L*": 79, "a*": -2, "b*": 2, "C*": 3}, "sunlight_absorbed_by_an_opaque_piece_percent": 42, "daylight_through_a_10_nm_film_percent": 18, "width_of_hyperbolic_range_eV": 0.0, "absorption_of_a_small_sphere_in_water_um2_per_um3": {"400 to 700 nm": 12, "700 to 1350 nm": 4.0}, "mean_interband_ε2_from_800_to_2500_nm": 37}, "ground_state": {"method": "r²SCAN", "program": "dft", "energy_above_hull_meV_per_atom": 22, "magnetic_order": "none"}, "notes_on_the_results": {"notes": ["The free electrons' plasma energy is 3.67 eV (4.2 along a, 2.5 along b and 4.1 along c). The plasmon is given for light polarised along a, where the crystal conducts best. That polarisation's ε₁ first rises through zero at 0.54 eV, but with an ε₂ of 72 that is too damped to count as a plasmon. The lowest zero that is sharp, or has little loss, is the plasmon at 12.94 eV.", "For light polarised along a, the ε₂ of the transitions between bands is already over 1 at 0.3 eV, the lowest energy that is looked at, so no onset is given. A clear window, in which it stays under 1 just above the plasmon, is looked for only where the plasmon lies under 5 eV.", "At 633 nm, by axis, ε is −0.47 + 25i along a, 5.9 + 22i along b and 6.2 + 24i along c. Depending on the polarisation, it reflects 57% along a, 52% along b and 53% along c, a contrast of 5 points.", "The absorption of a small sphere of it in water has no strong, clear peak between 0.5 and 5 eV, but rises to 52 μm² per μm³ by 5 eV. The sphere's plasmon needs ε₁ near −3.5 and a small ε₂.", "From 2.13 eV to 3.49 eV, ε₁ is negative for one polarisation and positive for another, and that is the widest of several such stretches. But to count as hyperbolic it has to be larger in size than ε₂ in both, and no such range is 0.05 eV wide. Within that stretch it comes nearest at 2.85 eV, where ε is −3.8 + 18i along a, 3.7 + 18i along b and 0.61 + 19i along c."]}, "run_times": {"this_property": ["r²SCAN single point with independent-particle optics (8 atoms, 640 k-points, 320-point k-mesh for the optics, 111 bands, k·p interpolation between the k-points): 69 s on 4 vCPUs (AMD EPYC)."]}}